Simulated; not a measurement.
{"formula": "BaGeF6", "space_group": "R-3m", "property": "Seebeck coefficient against doping and temperature", "of": {"carriers": "holes"}, "method": {"name": "Boltzmann equation at a constant relaxation time, on r²SCAN's bands with spin–orbit coupling", "program": "The DFT code and BoltzTraP2 26.3.1"}, "notes": ["BoltzTraP2 interpolated the bands from 85 k-points that symmetry leaves distinct, and misses further points near the edges by about 1 meV.", "Each mass is that of one parabolic band with as many holes and the same conductivity or Seebeck coefficient.", "The values without an axis are for grains of all orientations side by side.", "While one sign of carrier conducts, the coefficient depends on how the relaxation time changes with energy, and not on its length. The second set of values has scattering in proportion to the density of states, which in doped crystals missed measurements by more, nearly always falling short, and sometimes had the wrong sign.", "Doping only moves the Fermi level in the static crystal's bands, which is crude at 10²¹ per cm³. Phonon drag and polarons are left out, and whether the crystal can be so doped or so heated isn't calculated.", "The remaining notes are on the crystal's structure and ground state.", "The gap of a halide in r²SCAN is typically 25 to 35% too narrow, by our tests."], "caution": "Some of these results are doubtful; see the notes after them.", "structure": {"cell": {"a": 7.341, "c": 7.107}, "sites": [["Ba", "3a", 0, 0, 0], ["Ge", "3b", 0, 0, 0.5], ["F", "18h", 0.1137, 0.8863, 0.6515]], "relaxed_in": "r²SCAN", "starting_structure": "a measured one from the Crystallography Open Database"}, "values": {"net_doping_per_cm3": [1e+18, 1e+19, 1e+20, 1e+21], "seebeck_coefficient_microvolt_per_K": {"300 K": [664, 466, 271, 104], "600 K": [751, 552, 355, 168], "900 K": [795, 596, 399, 204]}, "seebeck_coefficient_with_scattering_by_density_of_states_microvolt_per_K": {"300 K": [610, 412, 220, 64], "600 K": [696, 497, 301, 116], "900 K": [743, 545, 347, 155]}, "seebeck_coefficient_by_axis_microvolt_per_K": {"a": {"300 K": [664, 466, 271, 104], "600 K": [750, 552, 355, 167], "900 K": [793, 595, 397, 203]}, "c": {"300 K": [663, 465, 270, 104], "600 K": [754, 556, 359, 174], "900 K": [805, 607, 409, 217]}}, "conductivity_over_relaxation_time_1e18_per_ohm_m_s": {"300 K": [0.0083, 0.083, 0.83, 7.7], "600 K": [0.0073, 0.073, 0.72, 6.7], "900 K": [0.006, 0.06, 0.6, 5.5]}, "conductivity_over_relaxation_time_by_axis_1e18_per_ohm_m_s": {"a": {"300 K": [0.011, 0.11, 1.1, 10], "600 K": [0.0097, 0.097, 0.96, 8.9], "900 K": [0.0079, 0.079, 0.78, 7.3]}, "c": {"300 K": [0.0029, 0.029, 0.29, 2.7], "600 K": [0.0026, 0.026, 0.26, 2.4], "900 K": [0.0022, 0.022, 0.22, 2.1]}}, "fermi_level_below_the_valence_band_top_eV": {"300 K": [-0.14, -0.08, -0.01, 0.09], "600 K": [-0.33, -0.21, -0.09, 0.06], "900 K": [-0.55, -0.37, -0.19, 0.01]}, "conductivity_mass_in_electron_masses": {"300 K": [3.4, 3.4, 3.4, 3.7], "600 K": [3.9, 3.9, 3.9, 4.2], "900 K": [4.7, 4.7, 4.7, 5.1]}, "seebeck_mass_in_electron_masses": {"300 K": [3.7, 3.7, 3.8, 3.8], "600 K": [3.7, 3.7, 3.7, 3.6], "900 K": [3.4, 3.4, 3.4, 3.3]}, "highest_power_factor_over_relaxation_time_1e10_W_per_m_K2_s": {"300 K": 8.8, "600 K": 19, "900 K": 23}, "doping_at_that_power_factor_per_cm3": {"300 K": 6e+20, "600 K": 1e+21, "900 K": 1e+21}, "seebeck_coefficient_at_that_power_factor_microvolt_per_K": {"300 K": 140, "600 K": 168, "900 K": 204}, "gap_of_these_bands_eV": 7.07}, "ground_state": {"method": "r²SCAN", "program": "dft", "energy_above_hull_meV_per_atom": 0, "magnetic_order": "none"}, "notes_on_the_results": {"notes": ["The bands have a gap of 7.07 eV, against a gap of 7.07 eV without spin–orbit coupling.", "Within 0.3 eV of their top, the valence bands have maxima at Γ (one valley).", "The highest power factor is sought among the dopings of 10¹⁷ to 10²¹ per cm³ that give the coefficient the carriers' own sign, and leave the Fermi level within 0.5 eV of the gap. At 600 and 900 K it is still rising at one of those limits."], "on_the_method": {"known_error": "In our only tests with gaps over 1 eV in r²SCAN, on three oxides and TiCoSb, whose gaps reach 2.2 eV, it fell short of all 14 measured coefficients, typically by a third."}}, "run_times": {"this_property": ["r²SCAN+SOC single point with band energies, 2 runs (8 atoms, 100 k-points): 9 s (bands at 47 k-points) and 10 s (bands at 46 k-points) on 16 vCPUs (AMD EPYC).", "r²SCAN+SOC single point with band energies (8 atoms, 100 k-points, bands at 16 k-points): 12 s on 4 vCPUs (AMD EPYC).", "BoltzTraP2, band interpolation and Boltzmann transport (8 atoms, 8 bands, 85 irreducible k-points): 6 s on 4 vCPUs (AMD EPYC).", "BoltzTraP2, band interpolation and search for valleys (8 atoms, 8 bands, 85 irreducible k-points): 2 s on 4 vCPUs (AMD EPYC).", "Together these used 6.4 vCPU-minutes."]}}